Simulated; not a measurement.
{"material": "amorphous Mg₀.₉Al₀.₁O₀.₆₄N₀.₂₇ on 4H-SiC", "family": "amorphous insulators on GaN and silicon carbide", "design": {"channel": "4H-SiC", "host": "Mg", "guest": "Al", "share": 0.1, "nitrogen": 0.3}, "what": "one periodic stack of amorphous Mg₀.₉Al₀.₁O₀.₆₄N₀.₂₇ and 4H-SiC(0001), with two interfaces", "formula": "Al7Mg63C120H24N23O51Si120", "method": "Quenched from the melt with the learned potential PET-MAD, and partly relaxed in r²SCAN with the channel's inner planes held. The barriers use this stack's line-up, HSE06 edges for the channel, and dielectric-dependent PBE0 edges for the vibrating glass. The channel is two mirrored halves, whose backs are capped with hydrogen and face each other across a gap.", "check_against_measurements": {"summary": "Barriers for holes were compared with 18 photoemission values from three groups, mostly of simple oxides on GaN. A change of insulator within one group's values was 0.63 eV off, against 1.03 eV for predicting no change, but among the metal oxides alone it was hardly better than predicting no change. Barriers for electrons failed the same check (1.6 eV off, no better than no change), and oxynitrides, the interface's own dipole and the other properties are unchecked.", "properties": {"barrier for holes": {"bar": "missed, with an error in a change of 0.63 eV, where 0.5 was allowed and predicting no change gives 1.03", "least_change_taken_as_resolved": "0.65 eV"}}, "failed": {"barrier for electrons": "an error in a change of 1.63 eV, against a bar of 0.50 and 1.60 for predicting no change"}}, "known_limit": "Against 12 measured cases on GaN and SiC, ten of this method's conduction edges were within about 0.8 eV, as often high as low. MgO's was about 3 eV too low, and that of an oxide of Al and Ti 1.5 eV too high. So a change in the barrier for electrons between insulators was no better than predicting none.", "caveats": ["By our own rule, a cell is partly crystallised if its cations' strongest Bragg peak is over half a perfect crystal's. Glassy ones have 0.15 to 0.4 of it, and some lie between.", "The hybrid's gaps of these glasses can miss those of real films by about 2 eV either way. Silica's is 9.9 eV against a measured 8.9 (Afanas'ev and Stesmans, 2000), and MgO's barriers on GaN are 2.3 eV for holes and 0.1 for electrons, against a measured 1.2 and 2.8 (Supardan and colleagues, 2019)."], "why_null": "On GaN, this method put the conduction edge about 3 eV too low for MgO, and 1.5 eV too high for an oxide of Al and Ti, so it gives no barrier for electrons for insulators like those.", "quench_ps": 13.8, "partly_crystallised": false, "strongest_bragg_peak_of_the_cations": 0.322, "barriers_ev": {"electrons": null, "holes": 0.56}, "r2scan_gap_at_one_k_point_ev": 0.904, "largest_force_left_ev_angstrom": 0.101, "structure_from_learned_potential": {"lattice_angstrom": [[9.228, 5.328, 0.0], [-9.228, 5.328, 0.0], [0.0, 0.0, 46.824]], "sites_fractional": [["Si", 0.9963, 0.5026, 0.5855], ["Si", 0.1641, 0.8343, 0.5844], ["Si", 0.9995, 0.0045, 0.5838], ["Si", 0.1677, 0.3394, 0.5818], ["Si", 0.3371, 0.6727, 0.5843], ["Si", 0.335, 0.1709, 0.5841], ["Si", 0.5029, 0.5064, 0.5867], ["Si", 0.6679, 0.8391, 0.5871], ["Si", 0.501, 0.0047, 0.5858], ["Si", 0.6652, 0.3385, 0.586], ["Si", 0.8328, 0.6758, 0.5865], ["Si", 0.8366, 0.1696, 0.5886], ["C", 0.1658, 0.6677, 0.572], ["C", 0.3329, 0.0021, 0.5718], ["C", 0.1674, 0.1707, 0.5715], ["C", 0.3357, 0.5054, 0.5713], ["C", 0.502, 0.8389, 0.5719], ["C", 0.5, 0.3371, 0.5717], ["C", 0.6681, 0.6723, 0.5721], ["C", 0.834, 0.0043, 0.5719], ["C", 0.6687, 0.1714, 0.5731], ["C", 0.8323, 0.5066, 0.5728], ["C", 0.9997, 0.8371, 0.5715], ["C", 0.9991, 0.3376, 0.572], ["Si", 0.1664, 0.6666, 0.5315], ["Si", 0.3337, 0.0003, 0.5314], ["Si", 0.1666, 0.1674, 0.5308], ["Si", 0.334, 0.501, 0.5311], ["Si", 0.5009, 0.8346, 0.5317], ["Si", 0.5005, 0.3341, 0.5316], ["Si", 0.6672, 0.6677, 0.532], ["Si", 0.8327, 0.0004, 0.5318], ["Si", 0.6672, 0.1673, 0.5323], ["Si", 0.8328, 0.5013, 0.5319], ["Si", 0.999, 0.8333, 0.5313], ["Si", 0.9994, 0.3337, 0.5315], ["C", 0.1667, 0.5, 0.5182], ["C", 0.3333, 0.8333, 0.5182], ["C", 0.1667, 1.0, 0.5182], ["C", 0.3333, 0.3333, 0.5182], ["C", 0.5, 0.6667, 0.5182], ["C", 0.5, 0.1667, 0.5182], ["C", 0.6667, 0.5, 0.5182], ["C", 0.8333, 0.8333, 0.5182], ["C", 0.6667, 1.0, 0.5182], ["C", 0.8333, 0.3333, 0.5182], ["C", 0.0, 0.6667, 0.5182], ["C", 0.0, 0.1667, 0.5182], ["Si", 0.1667, 0.5, 0.4777], ["Si", 0.3333, 0.8333, 0.4777], ["Si", 0.1667, 1.0, 0.4777], ["Si", 0.3333, 0.3333, 0.4777], ["Si", 0.5, 0.6667, 0.4777], ["Si", 0.5, 0.1667, 0.4777], ["Si", 0.6667, 0.5, 0.4777], ["Si", 0.8333, 0.8333, 0.4777], ["Si", 0.6667, 1.0, 0.4777], ["Si", 0.8333, 0.3333, 0.4777], ["Si", 0.0, 0.6667, 0.4777], ["Si", 0.0, 0.1667, 0.4777], ["C", 0.1667, 0.6667, 0.4642], ["C", 0.3333, 0.0, 0.4642], ["C", 0.1667, 0.1667, 0.4642], ["C", 0.3333, 0.5, 0.4642], ["C", 0.5, 0.8333, 0.4642], ["C", 0.5, 0.3333, 0.4642], ["C", 0.6667, 0.6667, 0.4642], ["C", 0.8333, 0.0, 0.4642], ["C", 0.6667, 0.1667, 0.4642], ["C", 0.8333, 0.5, 0.4642], ["C", 0.0, 0.8333, 0.4642], ["C", 0.0, 0.3333, 0.4642], ["Si", 0.1667, 0.6667, 0.4239], ["Si", 0.3333, 0.0, 0.4239], ["Si", 0.1667, 0.1667, 0.4239], ["Si", 0.3333, 0.5, 0.4239], ["Si", 0.5, 0.8333, 0.4239], ["Si", 0.5, 0.3333, 0.4239], ["Si", 0.6667, 0.6667, 0.4239], ["Si", 0.8333, 0.0, 0.4239], ["Si", 0.6667, 0.1667, 0.4239], ["Si", 0.8333, 0.5, 0.4239], ["Si", 0.0, 0.8333, 0.4239], ["Si", 0.0, 0.3333, 0.4239], ["C", 1.0, 0.5, 0.4106], ["C", 0.1667, 0.8333, 0.4106], ["C", 0.0, 0.0, 0.4106], ["C", 0.1667, 0.3333, 0.4106], ["C", 0.3333, 0.6667, 0.4106], ["C", 0.3333, 0.1667, 0.4106], ["C", 0.5, 0.5, 0.4106], ["C", 0.6667, 0.8333, 0.4106], ["C", 0.5, 1.0, 0.4106], ["C", 0.6667, 0.3333, 0.4106], ["C", 0.8333, 0.6667, 0.4106], ["C", 0.8333, 0.1667, 0.4106], ["Si", 1.0, 0.5, 0.3702], ["Si", 0.1667, 0.8333, 0.3702], ["Si", 0.0, 0.0, 0.3702], ["Si", 0.1667, 0.3333, 0.3702], ["Si", 0.3333, 0.6667, 0.3702], ["Si", 0.3333, 0.1667, 0.3702], ["Si", 0.5, 0.5, 0.3702], ["Si", 0.6667, 0.8333, 0.3702], ["Si", 0.5, 1.0, 0.3702], ["Si", 0.6667, 0.3333, 0.3702], ["Si", 0.8333, 0.6667, 0.3702], ["Si", 0.8333, 0.1667, 0.3702], ["C", 0.1667, 0.6667, 0.3567], ["C", 0.3333, 0.0, 0.3567], ["C", 0.1667, 0.1667, 0.3567], ["C", 0.3333, 0.5, 0.3567], ["C", 0.5, 0.8333, 0.3567], ["C", 0.5, 0.3333, 0.3567], ["C", 0.6667, 0.6667, 0.3567], ["C", 0.8333, 0.0, 0.3567], ["C", 0.6667, 0.1667, 0.3567], ["C", 0.8333, 0.5, 0.3567], ["C", 0.0, 0.8333, 0.3567], ["C", 0.0, 0.3333, 0.3567], ["H", 0.1667, 0.6667, 0.3339], ["H", 0.3333, 0.0, 0.3339], ["H", 0.1667, 0.1667, 0.3339], ["H", 0.3333, 0.5, 0.3339], ["H", 0.5, 0.8333, 0.3339], ["H", 0.5, 0.3333, 0.3339], ["H", 0.6667, 0.6667, 0.3339], ["H", 0.8333, 0.0, 0.3339], ["H", 0.6667, 0.1667, 0.3339], ["H", 0.8333, 0.5, 0.3339], ["H", 0.0, 0.8333, 0.3339], ["H", 0.0, 0.3333, 0.3339], ["Si", 0.0015, 0.4991, 0.9997], ["Si", 0.1697, 0.8354, 0.9992], ["Si", 0.9962, 0.9974, 0.9997], ["Si", 0.1631, 0.3305, 0.0006], ["Si", 0.3315, 0.663, 0.0012], ["Si", 0.3329, 0.1642, 0.0007], ["Si", 0.5031, 0.4998, 0.0001], ["Si", 0.6593, 0.829, 0.9967], ["Si", 0.4948, 0.9972, 0.9985], ["Si", 0.667, 0.3323, 0.9994], ["Si", 0.8362, 0.6683, 0.9999], ["Si", 0.8266, 0.1609, 0.9997], ["C", 0.1655, 0.6646, 0.0134], ["C", 0.3334, 0.0003, 0.0142], ["C", 0.1647, 0.1649, 0.013], ["C", 0.3329, 0.4963, 0.0132], ["C", 0.4975, 0.8313, 0.0129], ["C", 0.5007, 0.3327, 0.0131], ["C", 0.6676, 0.6674, 0.0125], ["C", 0.8281, 0.9955, 0.0124], ["C", 0.6636, 0.1648, 0.0129], ["C", 0.8342, 0.4995, 0.0126], ["C", 0.0003, 0.8336, 0.0133], ["C", 0.9962, 0.3299, 0.0129], ["Si", 0.1664, 0.6666, 0.0538], ["Si", 0.3335, 0.9999, 0.0539], ["Si", 0.1661, 0.166, 0.0538], ["Si", 0.3334, 0.4994, 0.0539], ["Si", 0.5, 0.8335, 0.0534], ["Si", 0.5003, 0.3331, 0.0538], ["Si", 0.667, 0.6675, 0.0534], ["Si", 0.8317, 0.9985, 0.0532], ["Si", 0.6657, 0.1661, 0.0535], ["Si", 0.8336, 0.5, 0.0535], ["Si", 0.0001, 0.8335, 0.0536], ["Si", 0.999, 0.3326, 0.0537], ["C", 0.1667, 0.5, 0.0671], ["C", 0.3333, 0.8333, 0.0671], ["C", 0.1667, 1.0, 0.0671], ["C", 0.3333, 0.3333, 0.0671], ["C", 0.5, 0.6667, 0.0671], ["C", 0.5, 0.1667, 0.0671], ["C", 0.6667, 0.5, 0.0671], ["C", 0.8333, 0.8333, 0.0671], ["C", 0.6667, 1.0, 0.0671], ["C", 0.8333, 0.3333, 0.0671], ["C", 0.0, 0.6667, 0.0671], ["C", 0.0, 0.1667, 0.0671], ["Si", 0.1667, 0.5, 0.1075], ["Si", 0.3333, 0.8333, 0.1075], ["Si", 0.1667, 1.0, 0.1075], ["Si", 0.3333, 0.3333, 0.1075], ["Si", 0.5, 0.6667, 0.1075], ["Si", 0.5, 0.1667, 0.1075], ["Si", 0.6667, 0.5, 0.1075], ["Si", 0.8333, 0.8333, 0.1075], ["Si", 0.6667, 1.0, 0.1075], ["Si", 0.8333, 0.3333, 0.1075], ["Si", 0.0, 0.6667, 0.1075], ["Si", 0.0, 0.1667, 0.1075], ["C", 0.1667, 0.6667, 0.121], ["C", 0.3333, 0.0, 0.121], ["C", 0.1667, 0.1667, 0.121], ["C", 0.3333, 0.5, 0.121], ["C", 0.5, 0.8333, 0.121], ["C", 0.5, 0.3333, 0.121], ["C", 0.6667, 0.6667, 0.121], ["C", 0.8333, 0.0, 0.121], ["C", 0.6667, 0.1667, 0.121], ["C", 0.8333, 0.5, 0.121], ["C", 0.0, 0.8333, 0.121], ["C", 0.0, 0.3333, 0.121], ["Si", 0.1667, 0.6667, 0.1613], ["Si", 0.3333, 0.0, 0.1613], ["Si", 0.1667, 0.1667, 0.1613], ["Si", 0.3333, 0.5, 0.1613], ["Si", 0.5, 0.8333, 0.1613], ["Si", 0.5, 0.3333, 0.1613], ["Si", 0.6667, 0.6667, 0.1613], ["Si", 0.8333, 0.0, 0.1613], ["Si", 0.6667, 0.1667, 0.1613], ["Si", 0.8333, 0.5, 0.1613], ["Si", 0.0, 0.8333, 0.1613], ["Si", 0.0, 0.3333, 0.1613], ["C", 1.0, 0.5, 0.1746], ["C", 0.1667, 0.8333, 0.1746], ["C", 0.0, 0.0, 0.1746], ["C", 0.1667, 0.3333, 0.1746], ["C", 0.3333, 0.6667, 0.1746], ["C", 0.3333, 0.1667, 0.1746], ["C", 0.5, 0.5, 0.1746], ["C", 0.6667, 0.8333, 0.1746], ["C", 0.5, 1.0, 0.1746], ["C", 0.6667, 0.3333, 0.1746], ["C", 0.8333, 0.6667, 0.1746], ["C", 0.8333, 0.1667, 0.1746], ["Si", 1.0, 0.5, 0.2151], ["Si", 0.1667, 0.8333, 0.2151], ["Si", 0.0, 0.0, 0.2151], ["Si", 0.1667, 0.3333, 0.2151], ["Si", 0.3333, 0.6667, 0.2151], ["Si", 0.3333, 0.1667, 0.2151], ["Si", 0.5, 0.5, 0.2151], ["Si", 0.6667, 0.8333, 0.2151], ["Si", 0.5, 1.0, 0.2151], ["Si", 0.6667, 0.3333, 0.2151], ["Si", 0.8333, 0.6667, 0.2151], ["Si", 0.8333, 0.1667, 0.2151], ["C", 0.1667, 0.6667, 0.2286], ["C", 0.3333, 0.0, 0.2286], ["C", 0.1667, 0.1667, 0.2286], ["C", 0.3333, 0.5, 0.2286], ["C", 0.5, 0.8333, 0.2286], ["C", 0.5, 0.3333, 0.2286], ["C", 0.6667, 0.6667, 0.2286], ["C", 0.8333, 0.0, 0.2286], ["C", 0.6667, 0.1667, 0.2286], ["C", 0.8333, 0.5, 0.2286], ["C", 0.0, 0.8333, 0.2286], ["C", 0.0, 0.3333, 0.2286], ["H", 0.1667, 0.6667, 0.2514], ["H", 0.3333, 0.0, 0.2514], ["H", 0.1667, 0.1667, 0.2514], ["H", 0.3333, 0.5, 0.2514], ["H", 0.5, 0.8333, 0.2514], ["H", 0.5, 0.3333, 0.2514], ["H", 0.6667, 0.6667, 0.2514], ["H", 0.8333, 0.0, 0.2514], ["H", 0.6667, 0.1667, 0.2514], ["H", 0.8333, 0.5, 0.2514], ["H", 0.0, 0.8333, 0.2514], ["H", 0.0, 0.3333, 0.2514], ["Mg", 0.8646, 0.325, 0.8337], ["Mg", 0.9966, 0.2338, 0.7812], ["Mg", 0.1322, 0.318, 0.8533], ["Mg", 0.3399, 0.1449, 0.6957], ["O", 0.6799, 0.0085, 0.904], ["O", 0.0, 0.4438, 0.7209], ["Mg", 0.501, 0.335, 0.9402], ["Mg", 0.2282, 0.6372, 0.7408], ["Mg", 0.9781, 0.62, 0.7163], ["O", 0.3134, 0.5436, 0.7158], ["O", 0.5146, 0.6899, 0.8007], ["Mg", 0.6087, 0.6247, 0.7725], ["O", 0.7342, 0.0949, 0.7276], ["Mg", 0.3919, 0.4395, 0.6922], ["Mg", 0.5613, 0.6223, 0.8352], ["Mg", 0.3204, 0.4395, 0.8003], ["Al", 0.3512, 0.9459, 0.7466], ["O", 0.9925, 0.9994, 0.9644], ["N", 0.4848, 0.9913, 0.9619], ["Al", 0.3256, 0.009, 0.9433], ["Mg", 0.7006, 0.8587, 0.8819], ["O", 0.3413, 0.6779, 0.6196], ["Mg", 0.9907, 0.652, 0.6509], ["O", 0.5339, 0.9647, 0.8043], ["O", 0.4779, 0.3263, 0.6708], ["O", 0.0062, 0.6532, 0.9139], ["N", 0.1793, 0.844, 0.9637], ["O", 0.9071, 0.1829, 0.8515], ["Mg", 0.4968, 0.7408, 0.7109], ["Mg", 0.8746, 0.0227, 0.7148], ["O", 0.9884, 0.1566, 0.9169], ["Mg", 0.3905, 0.7659, 0.7891], ["Mg", 0.3385, 0.3367, 0.6393], ["Mg", 0.1718, 0.0945, 0.7772], ["N", 0.1725, 0.6614, 0.6692], ["Mg", 0.6518, 0.1591, 0.941], ["Mg", 0.9951, 0.1623, 0.651], ["N", 0.435, 0.8245, 0.7467], ["N", 0.1931, 0.7383, 0.7999], ["O", 0.012, 0.0981, 0.75], ["O", 0.6708, 0.3365, 0.9639], ["O", 0.3323, 0.3361, 0.9198], ["O", 0.6717, 0.3682, 0.7436], ["Mg", 0.2742, 0.843, 0.6942], ["Mg", 0.172, 0.6786, 0.9422], ["N", 0.493, 0.161, 0.9121], ["O", 0.4302, 0.421, 0.8372], ["Mg", 0.4773, 0.9723, 0.8918], ["O", 0.9883, 0.4996, 0.621], ["O", 0.4928, 0.0032, 0.6211], ["O", 0.1715, 0.4576, 0.7717], ["Mg", 0.3053, 0.2126, 0.832], ["Mg", 0.084, 0.7887, 0.7707], ["Mg", 0.027, 0.0195, 0.8927], ["Al", 0.7742, 0.4708, 0.777], ["N", 0.5007, 0.51, 0.622], ["N", 0.3584, 0.0779, 0.7743], ["Mg", 0.6471, 0.8882, 0.8216], ["O", 0.5089, 0.5001, 0.9645], ["Mg", 0.5073, 0.6781, 0.6433], ["Al", 0.474, 0.8244, 0.9465], ["N", 0.8279, 0.3259, 0.7896], ["Mg", 0.3212, 0.833, 0.642], ["N", 0.6417, 0.82, 0.9595], ["Mg", 0.1625, 0.1684, 0.9416], ["N", 0.6745, 0.8475, 0.6232], ["O", 0.3111, 0.8643, 0.8602], ["O", 0.8487, 0.3371, 0.914], ["O", 0.1556, 0.8289, 0.6194], ["Mg", 0.1383, 0.6901, 0.8401], ["O", 0.302, 0.0001, 0.6662], ["Mg", 0.0152, 0.8438, 0.9434], ["O", 0.6633, 0.3453, 0.6211], ["Mg", 0.8544, 0.1803, 0.8913], ["N", 0.1833, 0.355, 0.6608], ["O", 0.9921, 0.7303, 0.859], ["O", 0.772, 0.4026, 0.8593], ["O", 0.9946, 0.8909, 0.7897], ["Mg", 0.4993, 0.1727, 0.6464], ["O", 0.8066, 0.861, 0.8438], ["N", 0.7175, 0.5611, 0.8038], ["O", 0.1584, 0.3319, 0.9648], ["O", 0.4744, 0.1799, 0.8299], ["Al", 0.5955, 0.0638, 0.7009], ["O", 0.4342, 0.4341, 0.7678], ["O", 0.9376, 0.5927, 0.7608], ["O", 0.3229, 0.2755, 0.7205], ["Mg", 0.9697, 0.498, 0.8843], ["O", 0.326, 0.1666, 0.6193], ["Mg", 0.3534, 0.9577, 0.8207], ["O", 0.4499, 0.0743, 0.7176], ["Mg", 0.9819, 0.3116, 0.9438], ["Mg", 0.5728, 0.1575, 0.7948], ["Mg", 0.6816, 0.6638, 0.942], ["Mg", 0.3218, 0.1816, 0.8945], ["Mg", 0.6435, 0.944, 0.7597], ["Al", 0.8386, 0.8646, 0.6391], ["Mg", 0.2668, 0.3903, 0.7439], ["Mg", 0.655, 0.5115, 0.6482], ["Mg", 0.8525, 0.6737, 0.8912], ["Mg", 0.6661, 0.3331, 0.8945], ["Mg", 0.4564, 0.2755, 0.7509], ["Mg", 0.8251, 0.3043, 0.7407], ["N", 0.8206, 0.5775, 0.6814], ["N", 0.7417, 0.8131, 0.7404], ["Mg", 0.8151, 0.3246, 0.6428], ["O", 0.3348, 0.1647, 0.965], ["N", 0.1267, 0.5087, 0.8584], ["O", 0.8191, 0.157, 0.9641], ["N", 0.3543, 0.7747, 0.9144], ["Mg", 0.8203, 0.9897, 0.9399], ["Mg", 0.1703, 0.5186, 0.6388], ["Mg", 0.6093, 0.3912, 0.833], ["Mg", 0.3343, 0.6794, 0.875], ["O", 0.5614, 0.6381, 0.6817], ["Mg", 0.1398, 0.4775, 0.6918], ["O", 0.3306, 0.6528, 0.9653], ["O", 0.8092, 0.005, 0.7914], ["N", 0.6728, 0.2016, 0.6734], ["O", 0.0046, 0.0022, 0.6196], ["N", 0.1753, 0.9945, 0.9157], ["Mg", 0.9566, 0.0545, 0.8274], ["Mg", 0.0475, 0.5278, 0.7872], ["Mg", 0.8443, 0.503, 0.9419], ["N", 0.1694, 0.8086, 0.731], ["Mg", 0.8879, 0.7453, 0.8238], ["Mg", 0.6637, 0.0154, 0.6458], ["Mg", 0.1646, 0.8301, 0.8904], ["O", 0.1706, 0.152, 0.8648], ["O", 0.842, 0.6983, 0.6227], ["O", 0.0072, 0.4959, 0.9637], ["O", 0.8427, 0.6704, 0.9642], ["Mg", 0.6726, 0.3728, 0.6964], ["Al", 0.8818, 0.9266, 0.7671], ["Mg", 0.1671, 0.9957, 0.639], ["N", 0.146, 0.2234, 0.808], ["Mg", 0.7669, 0.7315, 0.6977], ["O", 0.5111, 0.8928, 0.6809], ["O", 0.8342, 0.8335, 0.9092], ["N", 0.8481, 0.1745, 0.6241], ["Mg", 0.3355, 0.481, 0.9455], ["N", 0.8915, 0.9512, 0.6743], ["O", 0.6921, 0.5127, 0.9146], ["O", 0.5296, 0.7519, 0.8595]]}, "structure_after_r2scan": {"lattice_angstrom": [[9.228, 5.328, 0.0], [-9.228, 5.328, 0.0], [0.0, 0.0, 46.824]], "sites_fractional": [["Si", 0.9972, 0.5022, 0.5856], ["Si", 0.1641, 0.8327, 0.5848], ["Si", 0.9989, 0.0017, 0.5838], ["Si", 0.1676, 0.3372, 0.5786], ["Si", 0.3379, 0.6724, 0.5845], ["Si", 0.336, 0.1685, 0.5847], ["Si", 0.5045, 0.5038, 0.5873], ["Si", 0.6688, 0.8367, 0.5872], ["Si", 0.5014, 0.0027, 0.5857], ["Si", 0.6661, 0.3358, 0.5861], ["Si", 0.8332, 0.673, 0.5864], ["Si", 0.8365, 0.1663, 0.5884], ["C", 0.1666, 0.6669, 0.5721], ["C", 0.3328, 0.0003, 0.572], ["C", 0.1679, 0.169, 0.5718], ["C", 0.336, 0.5036, 0.5719], ["C", 0.5028, 0.8374, 0.572], ["C", 0.5005, 0.3349, 0.572], ["C", 0.668, 0.67, 0.5722], ["C", 0.8343, 0.0022, 0.5718], ["C", 0.6692, 0.1695, 0.573], ["C", 0.8328, 0.5044, 0.5729], ["C", 0.0002, 0.8354, 0.5715], ["C", 0.9994, 0.3361, 0.5722], ["Si", 0.1665, 0.6668, 0.5316], ["Si", 0.3339, 0.0001, 0.5316], ["Si", 0.1667, 0.1666, 0.5306], ["Si", 0.3343, 0.5009, 0.5309], ["Si", 0.5011, 0.8345, 0.5318], ["Si", 0.5008, 0.3336, 0.5319], ["Si", 0.6674, 0.6672, 0.5322], ["Si", 0.8324, 0.9996, 0.5319], ["Si", 0.667, 0.1666, 0.5324], ["Si", 0.8328, 0.5012, 0.532], ["Si", 0.9989, 0.8329, 0.5314], ["Si", 0.9991, 0.3335, 0.5311], ["C", 0.1667, 0.5, 0.5182], ["C", 0.3333, 0.8333, 0.5182], ["C", 0.1667, 1.0, 0.5182], ["C", 0.3333, 0.3333, 0.5182], ["C", 0.5, 0.6667, 0.5182], ["C", 0.5, 0.1667, 0.5182], ["C", 0.6667, 0.5, 0.5182], ["C", 0.8333, 0.8333, 0.5182], ["C", 0.6667, 1.0, 0.5182], ["C", 0.8333, 0.3333, 0.5182], ["C", 0.0, 0.6667, 0.5182], ["C", 0.0, 0.1667, 0.5182], ["Si", 0.1667, 0.5, 0.4777], ["Si", 0.3333, 0.8333, 0.4777], ["Si", 0.1667, 1.0, 0.4777], ["Si", 0.3333, 0.3333, 0.4777], ["Si", 0.5, 0.6667, 0.4777], ["Si", 0.5, 0.1667, 0.4777], ["Si", 0.6667, 0.5, 0.4777], ["Si", 0.8333, 0.8333, 0.4777], ["Si", 0.6667, 1.0, 0.4777], ["Si", 0.8333, 0.3333, 0.4777], ["Si", 0.0, 0.6667, 0.4777], ["Si", 0.0, 0.1667, 0.4777], ["C", 0.1667, 0.6667, 0.4642], ["C", 0.3333, 0.0, 0.4642], ["C", 0.1667, 0.1667, 0.4642], ["C", 0.3333, 0.5, 0.4642], ["C", 0.5, 0.8333, 0.4642], ["C", 0.5, 0.3333, 0.4642], ["C", 0.6667, 0.6667, 0.4642], ["C", 0.8333, 0.0, 0.4642], ["C", 0.6667, 0.1667, 0.4642], ["C", 0.8333, 0.5, 0.4642], ["C", 0.0, 0.8333, 0.4642], ["C", 0.0, 0.3333, 0.4642], ["Si", 0.1667, 0.6667, 0.4239], ["Si", 0.3333, 0.0, 0.4239], ["Si", 0.1667, 0.1667, 0.4239], ["Si", 0.3333, 0.5, 0.4239], ["Si", 0.5, 0.8333, 0.4239], ["Si", 0.5, 0.3333, 0.4239], ["Si", 0.6667, 0.6667, 0.4239], ["Si", 0.8333, 0.0, 0.4239], ["Si", 0.6667, 0.1667, 0.4239], ["Si", 0.8333, 0.5, 0.4239], ["Si", 0.0, 0.8333, 0.4239], ["Si", 0.0, 0.3333, 0.4239], ["C", 1.0, 0.5, 0.4106], ["C", 0.1667, 0.8333, 0.4106], ["C", 0.0, 0.0, 0.4106], ["C", 0.1667, 0.3333, 0.4106], ["C", 0.3333, 0.6667, 0.4106], ["C", 0.3333, 0.1667, 0.4106], ["C", 0.5, 0.5, 0.4106], ["C", 0.6667, 0.8333, 0.4106], ["C", 0.5, 1.0, 0.4106], ["C", 0.6667, 0.3333, 0.4106], ["C", 0.8333, 0.6667, 0.4106], ["C", 0.8333, 0.1667, 0.4106], ["Si", 1.0, 0.5, 0.3702], ["Si", 0.1667, 0.8333, 0.3702], ["Si", 0.0, 0.0, 0.3702], ["Si", 0.1667, 0.3333, 0.3702], ["Si", 0.3333, 0.6667, 0.3702], ["Si", 0.3333, 0.1667, 0.3702], ["Si", 0.5, 0.5, 0.3702], ["Si", 0.6667, 0.8333, 0.3702], ["Si", 0.5, 1.0, 0.3702], ["Si", 0.6667, 0.3333, 0.3702], ["Si", 0.8333, 0.6667, 0.3702], ["Si", 0.8333, 0.1667, 0.3702], ["C", 0.1667, 0.6667, 0.3567], ["C", 0.3333, 0.0, 0.3567], ["C", 0.1667, 0.1667, 0.3567], ["C", 0.3333, 0.5, 0.3567], ["C", 0.5, 0.8333, 0.3567], ["C", 0.5, 0.3333, 0.3567], ["C", 0.6667, 0.6667, 0.3567], ["C", 0.8333, 0.0, 0.3567], ["C", 0.6667, 0.1667, 0.3567], ["C", 0.8333, 0.5, 0.3567], ["C", 0.0, 0.8333, 0.3567], ["C", 0.0, 0.3333, 0.3567], ["H", 0.1667, 0.6667, 0.3339], ["H", 0.3333, 0.0, 0.3339], ["H", 0.1667, 0.1667, 0.3339], ["H", 0.3333, 0.5, 0.3339], ["H", 0.5, 0.8333, 0.3339], ["H", 0.5, 0.3333, 0.3339], ["H", 0.6667, 0.6667, 0.3339], ["H", 0.8333, 0.0, 0.3339], ["H", 0.6667, 0.1667, 0.3339], ["H", 0.8333, 0.5, 0.3339], ["H", 0.0, 0.8333, 0.3339], ["H", 0.0, 0.3333, 0.3339], ["Si", 0.0014, 0.4974, 1.0], ["Si", 0.1698, 0.8337, 0.9995], ["Si", 0.9963, 0.9958, 0.9999], ["Si", 0.1637, 0.3296, 0.0007], ["Si", 0.3311, 0.6614, 0.0016], ["Si", 0.3329, 0.1625, 0.0009], ["Si", 0.5026, 0.4981, 0.0002], ["Si", 0.6597, 0.8275, 0.9971], ["Si", 0.495, 0.9959, 0.999], ["Si", 0.667, 0.3309, 0.9997], ["Si", 0.8359, 0.6663, 0.0001], ["Si", 0.8276, 0.1604, 0.9999], ["C", 0.1654, 0.6631, 0.0137], ["C", 0.3335, 0.9991, 0.0144], ["C", 0.165, 0.1636, 0.013], ["C", 0.3331, 0.4952, 0.0135], ["C", 0.4977, 0.8301, 0.0132], ["C", 0.5004, 0.3312, 0.0132], ["C", 0.6675, 0.6656, 0.0127], ["C", 0.8287, 0.9948, 0.0125], ["C", 0.6641, 0.1637, 0.013], ["C", 0.8341, 0.4981, 0.0128], ["C", 0.0002, 0.832, 0.0134], ["C", 0.9968, 0.3288, 0.0131], ["Si", 0.1663, 0.6663, 0.0538], ["Si", 0.3335, 0.9997, 0.0539], ["Si", 0.1661, 0.1658, 0.0537], ["Si", 0.3334, 0.499, 0.0539], ["Si", 0.5, 0.8332, 0.0534], ["Si", 0.5003, 0.3328, 0.0537], ["Si", 0.667, 0.6671, 0.0533], ["Si", 0.8317, 0.9983, 0.0532], ["Si", 0.6658, 0.1659, 0.0534], ["Si", 0.8336, 0.4997, 0.0535], ["Si", 0.0, 0.8332, 0.0536], ["Si", 0.9992, 0.3324, 0.0537], ["C", 0.1667, 0.5, 0.0671], ["C", 0.3333, 0.8333, 0.0671], ["C", 0.1667, 1.0, 0.0671], ["C", 0.3333, 0.3333, 0.0671], ["C", 0.5, 0.6667, 0.0671], ["C", 0.5, 0.1667, 0.0671], ["C", 0.6667, 0.5, 0.0671], ["C", 0.8333, 0.8333, 0.0671], ["C", 0.6667, 1.0, 0.0671], ["C", 0.8333, 0.3333, 0.0671], ["C", 0.0, 0.6667, 0.0671], ["C", 0.0, 0.1667, 0.0671], ["Si", 0.1667, 0.5, 0.1075], ["Si", 0.3333, 0.8333, 0.1075], ["Si", 0.1667, 1.0, 0.1075], ["Si", 0.3333, 0.3333, 0.1075], ["Si", 0.5, 0.6667, 0.1075], ["Si", 0.5, 0.1667, 0.1075], ["Si", 0.6667, 0.5, 0.1075], ["Si", 0.8333, 0.8333, 0.1075], ["Si", 0.6667, 1.0, 0.1075], ["Si", 0.8333, 0.3333, 0.1075], ["Si", 0.0, 0.6667, 0.1075], ["Si", 0.0, 0.1667, 0.1075], ["C", 0.1667, 0.6667, 0.121], ["C", 0.3333, 0.0, 0.121], ["C", 0.1667, 0.1667, 0.121], ["C", 0.3333, 0.5, 0.121], ["C", 0.5, 0.8333, 0.121], ["C", 0.5, 0.3333, 0.121], ["C", 0.6667, 0.6667, 0.121], ["C", 0.8333, 0.0, 0.121], ["C", 0.6667, 0.1667, 0.121], ["C", 0.8333, 0.5, 0.121], ["C", 0.0, 0.8333, 0.121], ["C", 0.0, 0.3333, 0.121], ["Si", 0.1667, 0.6667, 0.1613], ["Si", 0.3333, 0.0, 0.1613], ["Si", 0.1667, 0.1667, 0.1613], ["Si", 0.3333, 0.5, 0.1613], ["Si", 0.5, 0.8333, 0.1613], ["Si", 0.5, 0.3333, 0.1613], ["Si", 0.6667, 0.6667, 0.1613], ["Si", 0.8333, 0.0, 0.1613], ["Si", 0.6667, 0.1667, 0.1613], ["Si", 0.8333, 0.5, 0.1613], ["Si", 0.0, 0.8333, 0.1613], ["Si", 0.0, 0.3333, 0.1613], ["C", 1.0, 0.5, 0.1746], ["C", 0.1667, 0.8333, 0.1746], ["C", 0.0, 0.0, 0.1746], ["C", 0.1667, 0.3333, 0.1746], ["C", 0.3333, 0.6667, 0.1746], ["C", 0.3333, 0.1667, 0.1746], ["C", 0.5, 0.5, 0.1746], ["C", 0.6667, 0.8333, 0.1746], ["C", 0.5, 1.0, 0.1746], ["C", 0.6667, 0.3333, 0.1746], ["C", 0.8333, 0.6667, 0.1746], ["C", 0.8333, 0.1667, 0.1746], ["Si", 1.0, 0.5, 0.2151], ["Si", 0.1667, 0.8333, 0.2151], ["Si", 0.0, 0.0, 0.2151], ["Si", 0.1667, 0.3333, 0.2151], ["Si", 0.3333, 0.6667, 0.2151], ["Si", 0.3333, 0.1667, 0.2151], ["Si", 0.5, 0.5, 0.2151], ["Si", 0.6667, 0.8333, 0.2151], ["Si", 0.5, 1.0, 0.2151], ["Si", 0.6667, 0.3333, 0.2151], ["Si", 0.8333, 0.6667, 0.2151], ["Si", 0.8333, 0.1667, 0.2151], ["C", 0.1667, 0.6667, 0.2286], ["C", 0.3333, 0.0, 0.2286], ["C", 0.1667, 0.1667, 0.2286], ["C", 0.3333, 0.5, 0.2286], ["C", 0.5, 0.8333, 0.2286], ["C", 0.5, 0.3333, 0.2286], ["C", 0.6667, 0.6667, 0.2286], ["C", 0.8333, 0.0, 0.2286], ["C", 0.6667, 0.1667, 0.2286], ["C", 0.8333, 0.5, 0.2286], ["C", 0.0, 0.8333, 0.2286], ["C", 0.0, 0.3333, 0.2286], ["H", 0.1667, 0.6667, 0.2514], ["H", 0.3333, 0.0, 0.2514], ["H", 0.1667, 0.1667, 0.2514], ["H", 0.3333, 0.5, 0.2514], ["H", 0.5, 0.8333, 0.2514], ["H", 0.5, 0.3333, 0.2514], ["H", 0.6667, 0.6667, 0.2514], ["H", 0.8333, 0.0, 0.2514], ["H", 0.6667, 0.1667, 0.2514], ["H", 0.8333, 0.5, 0.2514], ["H", 0.0, 0.8333, 0.2514], ["H", 0.0, 0.3333, 0.2514], ["Mg", 0.8564, 0.2989, 0.8327], ["Mg", 0.0022, 0.219, 0.7814], ["Mg", 0.1334, 0.309, 0.854], ["Mg", 0.3531, 0.1383, 0.6959], ["O", 0.6831, 0.0063, 0.9039], ["O", 0.0055, 0.4269, 0.7198], ["Mg", 0.5011, 0.3318, 0.9407], ["Mg", 0.2419, 0.6287, 0.7413], ["Mg", 0.99, 0.6077, 0.7158], ["O", 0.3228, 0.5338, 0.7153], ["O", 0.5268, 0.6802, 0.8017], ["Mg", 0.6196, 0.6119, 0.7735], ["O", 0.7432, 0.0816, 0.7265], ["Mg", 0.4125, 0.4367, 0.6935], ["Mg", 0.5638, 0.6138, 0.8374], ["Mg", 0.33, 0.428, 0.8004], ["Al", 0.3623, 0.9347, 0.7465], ["O", 0.9927, 0.9967, 0.9646], ["N", 0.4853, 0.9891, 0.9624], ["Al", 0.3272, 0.0059, 0.9437], ["Mg", 0.7051, 0.8567, 0.8823], ["O", 0.3426, 0.6753, 0.6196], ["Mg", 0.9957, 0.6484, 0.6509], ["O", 0.5394, 0.953, 0.807], ["O", 0.4831, 0.3202, 0.6707], ["O", 0.0053, 0.651, 0.9149], ["N", 0.1805, 0.8415, 0.9641], ["O", 0.908, 0.166, 0.8516], ["Mg", 0.5057, 0.7341, 0.7106], ["Mg", 0.8883, 0.012, 0.7147], ["O", 0.9899, 0.1551, 0.9172], ["Mg", 0.4015, 0.7569, 0.7902], ["Mg", 0.3453, 0.3324, 0.6403], ["Mg", 0.1817, 0.0835, 0.7774], ["N", 0.1761, 0.6552, 0.6695], ["Mg", 0.6533, 0.1571, 0.9417], ["Mg", 0.9962, 0.1548, 0.6496], ["N", 0.448, 0.8149, 0.7476], ["N", 0.2014, 0.7247, 0.8009], ["O", 0.0216, 0.0855, 0.7502], ["O", 0.6708, 0.3347, 0.9642], ["O", 0.3333, 0.3319, 0.92], ["O", 0.6808, 0.3548, 0.7431], ["Mg", 0.2807, 0.8355, 0.6942], ["Mg", 0.1713, 0.6739, 0.9431], ["N", 0.4929, 0.155, 0.913], ["O", 0.4385, 0.411, 0.8378], ["Mg", 0.4792, 0.9665, 0.8923], ["O", 0.9908, 0.4975, 0.6209], ["O", 0.4936, 0.9999, 0.6211], ["O", 0.1838, 0.4499, 0.7716], ["Mg", 0.3092, 0.2029, 0.8328], ["Mg", 0.0938, 0.7751, 0.7711], ["Mg", 0.0287, 0.0182, 0.894], ["Al", 0.7846, 0.455, 0.7764], ["N", 0.5026, 0.507, 0.6226], ["N", 0.3671, 0.0668, 0.7737], ["Mg", 0.6592, 0.8796, 0.8214], ["O", 0.5077, 0.4976, 0.9646], ["Mg", 0.5113, 0.6764, 0.6439], ["Al", 0.4741, 0.8212, 0.9476], ["N", 0.8393, 0.3107, 0.7887], ["Mg", 0.3222, 0.8301, 0.6417], ["N", 0.6424, 0.8184, 0.96], ["Mg", 0.1644, 0.1661, 0.9425], ["N", 0.6773, 0.8446, 0.6235], ["O", 0.3103, 0.8547, 0.8613], ["O", 0.8474, 0.3344, 0.9143], ["O", 0.1555, 0.8259, 0.6198], ["Mg", 0.1454, 0.6759, 0.841], ["O", 0.3055, 0.9932, 0.6664], ["Mg", 0.0152, 0.8393, 0.9437], ["O", 0.6653, 0.3407, 0.6213], ["Mg", 0.8568, 0.1796, 0.8913], ["N", 0.1818, 0.3485, 0.658], ["O", 0.9872, 0.701, 0.8596], ["O", 0.7681, 0.3769, 0.8587], ["O", 0.0047, 0.8786, 0.7903], ["Mg", 0.5027, 0.1682, 0.6457], ["O", 0.8102, 0.8433, 0.8441], ["N", 0.7269, 0.543, 0.8033], ["O", 0.1597, 0.3305, 0.965], ["O", 0.4749, 0.166, 0.83], ["Al", 0.6041, 0.0544, 0.7002], ["O", 0.4433, 0.4234, 0.7679], ["O", 0.9477, 0.579, 0.7605], ["O", 0.3337, 0.2677, 0.7205], ["Mg", 0.9663, 0.497, 0.8828], ["O", 0.3256, 0.1617, 0.6199], ["Mg", 0.3582, 0.9434, 0.8224], ["O", 0.4574, 0.0602, 0.7173], ["Mg", 0.9839, 0.3108, 0.9436], ["Mg", 0.5699, 0.1388, 0.7947], ["Mg", 0.681, 0.6611, 0.9424], ["Mg", 0.3231, 0.1763, 0.8951], ["Mg", 0.6581, 0.9292, 0.7583], ["Al", 0.841, 0.858, 0.6388], ["Mg", 0.2761, 0.3811, 0.7439], ["Mg", 0.6607, 0.5073, 0.6479], ["Mg", 0.8535, 0.6731, 0.8919], ["Mg", 0.6655, 0.3256, 0.8947], ["Mg", 0.4659, 0.2657, 0.751], ["Mg", 0.8339, 0.2889, 0.7403], ["N", 0.8274, 0.5682, 0.6812], ["N", 0.7539, 0.8017, 0.7406], ["Mg", 0.819, 0.3215, 0.6428], ["O", 0.3351, 0.162, 0.9653], ["N", 0.1339, 0.499, 0.8615], ["O", 0.8213, 0.1568, 0.9644], ["N", 0.3553, 0.7713, 0.9156], ["Mg", 0.8214, 0.9888, 0.9405], ["Mg", 0.1718, 0.5167, 0.6385], ["Mg", 0.6123, 0.3778, 0.8324], ["Mg", 0.3371, 0.6689, 0.8773], ["O", 0.5723, 0.6336, 0.6817], ["Mg", 0.1485, 0.4687, 0.6912], ["O", 0.3309, 0.6506, 0.966], ["O", 0.8182, 0.9914, 0.7914], ["N", 0.676, 0.1934, 0.673], ["O", 0.0052, 0.9994, 0.6194], ["N", 0.1761, 0.9901, 0.9162], ["Mg", 0.968, 0.041, 0.8282], ["Mg", 0.0572, 0.515, 0.7872], ["Mg", 0.8445, 0.4997, 0.942], ["N", 0.1814, 0.7937, 0.7316], ["Mg", 0.8917, 0.7257, 0.8237], ["Mg", 0.665, 0.0121, 0.6451], ["Mg", 0.1676, 0.823, 0.8918], ["O", 0.1699, 0.142, 0.8649], ["O", 0.8424, 0.6932, 0.6226], ["O", 0.0063, 0.4929, 0.9642], ["O", 0.8418, 0.6671, 0.9645], ["Mg", 0.6857, 0.3659, 0.6965], ["Al", 0.8932, 0.9141, 0.7673], ["Mg", 0.1647, 0.9908, 0.6405], ["N", 0.1535, 0.2123, 0.808], ["Mg", 0.7769, 0.7228, 0.6977], ["O", 0.5174, 0.8835, 0.6805], ["O", 0.8371, 0.8322, 0.9099], ["N", 0.8499, 0.1711, 0.6239], ["Mg", 0.3358, 0.4802, 0.9448], ["N", 0.9034, 0.9421, 0.6739], ["O", 0.6925, 0.5086, 0.9142], ["O", 0.5317, 0.7416, 0.8615]]}, "definitions": "The barrier for holes is the channel's valence edge less the insulator's, and that for electrons is the insulator's conduction edge less the channel's. By our own rule, the glass's valence edge passes over one filled level for every 20 anions, which in oxides usually puts it 0.2 to 0.7 eV under the highest, and with nitrogen can put it further. Its conduction edge passes over up to as many empty levels that are spread over fewer than ten atoms.", "run_times": ["r²SCAN and HSE06 on the channel's crystal (8 atoms): 8 s on 16 vCPUs (Intel Xeon).", "melt, quench and vibrations of the glass with PET-MAD, 6 runs (134 atoms): 2,423 to 3,754 s each on 4 vCPUs (AMD EPYC).", "r²SCAN relaxation of the glass in the DFT code, 6 runs (134 atoms): 87 to 410 s each on 16 vCPUs (AMD EPYC, Intel Xeon).", "levels of the glass in the DFT code, once with HSE06 and twice with dielectric-dependent PBE0, 6 runs (134 atoms): 438 to 1,055 s each on 16 vCPUs (Intel Xeon).", "melt and quench of the insulator on the channel with PET-MAD, 10 runs (312 atoms): 592 to 1,809 s each on 16 vCPUs (AMD EPYC, Intel Xeon).", "r²SCAN relaxation of the stack in the DFT code, 10 runs (408 atoms): 209 to 446 s each on 16 vCPUs (AMD EPYC, Intel Xeon)."]}